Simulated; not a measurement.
{"formula": "Rb2Al2Si3O10", "space_group": "Fdd2", "property": "vacancy", "of": {"defect": "Rb vacancy", "charge": 0}, "method": {"name": "r²SCAN supercell, relaxed in a fixed cell", "program": "dft", "known_error": "In 25 pure metals the vacancy's energy was 0.3 eV from the measured one on average and up to 1.1 eV off, and five vacancies other than O's in compounds with a gap were 0.2 to 1.1 eV too low; no alloy or metallic compound was checked, and of magnetic compounds only two oxides, whose O vacancies were 0.3 and 0.9 eV too high."}, "notes": ["Only the neutral defect was calculated, though in a crystal with a gap a charged one may cost less.", "The remaining notes are on the crystal's structure and ground state.", "The gap in r²SCAN is typically 20 to 30% too narrow, by our tests."], "structure": {"cell": {"a": 17.266, "b": 18.605, "c": 6.522}, "sites": [["Rb", "16b", 0.0464, 0.187, 0], ["Al", "16b", 0.04, 0.0933, 0.4887], ["Si", "8a", 0, 0, 0.8714], ["Si", "16b", 0.1022, 0.4668, 0.7471], ["O", "16b", 0.0452, 0.0595, 0.7384], ["O", "16b", 0.0548, 0.4175, 0.9058], ["O", "16b", 0.0599, 0.1861, 0.4813], ["O", "16b", 0.0633, 0.459, 0.5171], ["O", "16b", 0.1033, 0.0501, 0.317]], "relaxed_in": "r²SCAN", "starting_structure": "a calculated one from the Materials Project"}, "values": {"formation_energy_with_its_atom_put_in_its_element_eV": null, "element_as": null, "change_of_net_moment_muB": null}, "ground_state": {"method": "r²SCAN", "program": "dft", "energy_above_hull_meV_per_atom": 14, "magnetic_order": "none"}, "notes_on_the_results": {"notes": ["Its energy isn't settled. Of the 67 atoms over 5.0 Å away, it moves 17 by more than the 0.5 Å that is allowed. The largest such move is O's 0.82 Å, so the supercell may be too small for it, or the crystal unstable. The crystal itself has a lower form, into which the defect lets it relax. With the atom put back, the supercell of 102 atoms relaxes to 4 meV per atom under the crystal, or 0.42 eV in all. There O has moved furthest, by 0.83 Å, and to within 0.1 Å the space group is C2. In a supercell of 102 atoms that repeats every 12.7 Å, the calculation gave 5.83 eV for the vacancy, against bcc Rb (space group Im-3m). That is after 0.10 eV was taken off, by an estimate, for electrons or holes that crowd the bands. The vacancy is set against the supercell relaxed without it, which lies 0.42 eV under the undistorted crystal. The cell's net moment changed by 0.20 μB. A lone vacancy's energy in this crystal may be very different, so nothing here counts as a value. A learned potential (PET-OMat) gave DFT its first guess."]}, "run_times": {"this_property": ["The learned potential PET-OMat, relaxations of a supercell with a vacancy (101 atoms, 1 defect position): 4.1 min on 16 vCPUs (AMD EPYC).", "r²SCAN relaxation in a fixed cell, 5 runs (4 k-points): from 34 s (102 atoms, 7 steps) to 77 s (101 atoms, 10 steps) on 16 vCPUs (AMD EPYC), summing to 4.9 min.", "r²SCAN single point, 8 runs: from 15 s (34 atoms, 48 k-points) to 2.6 min (101 atoms, 16 k-points, spin-polarised) on 16 vCPUs (AMD EPYC), summing to 7.5 min.", "r²SCAN single point (34 atoms, 12 k-points): 12 s on 4 vCPUs (AMD EPYC).", "Together these used 4.4 vCPU-hours.", "Its runs, timed or not, include those on the perfect crystal, but not any shared ones behind its element's energy."]}}